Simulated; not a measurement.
{"material": "amorphous Si₆₉Ca₃₁ oxynitride with 52% N", "nominal_atomic_percent": {"Ca": 13.24, "N": 29.79, "O": 27.5, "Si": 29.47}, "how_its_cells_were_made": "The learned potential PET-MAD-S 1.6 cooled 6 melts of about 101 atoms (starting temperature 3700 to 4200 K) at 81 to 92 K/ps, with its pressure corrected to DFT's, to 45% of their starting temperature, and then to 300 K in a few ps. VASP, in r²SCAN+rVV10 without spin, then relaxed each glass's atoms and volume at 0 K. Springs kept the hot anions from pairing. So fast a quench leaves more disorder than a real glass has, and the composition may really crystallise or unmix.", "cell": "Number 3 of 6. One cell's values scatter about the glass's.", "atoms_in_the_cell": {"Ca": 13, "N": 30, "O": 28, "Si": 30}, "structure": {"method": "A learned potential's quench, last relaxed in r²SCAN+rVV10 by our DFT code.", "cubic_cell_side_angstrom": 10.889, "positions_angstrom": {"Ca": [[4.0, 7.45, 4.45], [9.02, 9.31, 1.88], [2.75, 9.32, 0.01], [2.47, 5.89, 0.94], [3.23, 1.19, 1.71], [2.57, 5.02, 7.66], [2.95, 1.2, 9.35], [7.38, 8.31, 9.57], [7.34, 2.44, 1.83], [10.31, 2.7, 7.01], [8.62, 5.26, 4.41], [0.11, 9.09, 5.55], [9.53, 5.87, 7.98]], "N": [[7.05, 0.98, 10.82], [2.14, 0.73, 4.84], [9.36, 3.1, 3.24], [8.55, 2.36, 9.46], [8.6, 4.96, 10.49], [4.24, 7.68, 0.3], [5.81, 2.96, 6.34], [9.56, 6.26, 2.08], [3.82, 3.26, 8.41], [5.78, 8.0, 6.2], [10.48, 3.77, 0.72], [0.73, 7.09, 7.03], [1.85, 9.81, 7.09], [5.29, 9.59, 8.49], [3.72, 5.36, 9.97], [5.91, 1.49, 8.51], [0.97, 4.76, 2.95], [3.63, 1.21, 6.76], [6.09, 3.77, 10.11], [3.45, 3.43, 4.78], [6.63, 0.01, 6.43], [10.51, 6.97, 4.48], [5.61, 0.68, 2.07], [6.66, 9.22, 0.84], [6.42, 6.56, 10.87], [1.0, 1.94, 2.64], [5.63, 6.82, 8.41], [3.74, 5.36, 2.92], [5.83, 7.07, 2.74], [10.79, 9.1, 0.34]], "O": [[9.52, 7.77, 9.15], [1.5, 2.95, 6.54], [1.41, 8.18, 9.3], [4.88, 5.47, 6.12], [10.21, 0.28, 9.27], [2.08, 8.58, 4.5], [4.23, 9.82, 5.44], [10.37, 4.87, 6.07], [10.37, 0.94, 4.79], [10.57, 3.98, 8.83], [6.46, 4.57, 1.66], [9.48, 0.42, 0.6], [4.37, 10.87, 10.8], [3.33, 7.64, 7.58], [1.47, 0.43, 10.82], [1.23, 7.5, 2.32], [2.04, 5.65, 5.19], [0.38, 10.05, 3.28], [8.29, 2.09, 5.58], [6.06, 4.51, 4.06], [3.59, 2.8, 0.14], [6.09, 1.47, 4.33], [7.61, 5.83, 6.56], [6.46, 9.67, 4.08], [2.76, 9.75, 2.18], [0.17, 6.34, 10.7], [7.86, 10.49, 8.86], [8.18, 0.57, 3.29]], "Si": [[5.03, 4.03, 5.25], [10.83, 7.9, 10.08], [10.88, 10.72, 10.71], [6.95, 5.0, 0.09], [5.86, 10.75, 0.6], [4.27, 3.78, 9.96], [4.86, 6.58, 10.04], [8.67, 0.66, 9.97], [4.87, 8.21, 7.73], [4.76, 2.27, 7.51], [6.48, 0.24, 3.35], [1.79, 8.24, 7.68], [9.08, 1.73, 4.15], [6.38, 10.78, 8.15], [0.1, 6.4, 2.97], [1.67, 8.96, 3.01], [6.8, 2.28, 9.72], [6.14, 6.38, 6.82], [5.85, 9.6, 5.59], [2.51, 4.68, 3.87], [2.61, 2.19, 5.7], [6.72, 1.62, 5.8], [0.47, 6.13, 5.67], [2.93, 10.63, 6.08], [5.76, 7.76, 1.18], [9.63, 3.56, 10.07], [9.9, 5.46, 0.67], [0.82, 0.76, 3.77], [0.01, 3.29, 2.38], [5.46, 5.43, 2.76]]}}, "density": {"method": "The volume that VASP's r²SCAN+rVV10 gave after the learned potential's quench.", "known_error": "It was 4% from the measured density (root mean square) in 45 oxide glasses and dense films.", "g_per_cm3": 2.87}, "thermal_conductivity": {"method": "Calculated by the harmonic theory of Allen and Feldman, in r²SCAN+rVV10 without spin, by our plane-wave PAW DFT code. That relaxed the cell's atoms again at its volume, to 0.003 eV/Å, and found its force constants by perturbation theory, at 500 eV and Γ. They were interpolated to 4×4×4 wavevectors, with the long-ranged forces of the Born charges. A mode's diffusivity sums its couplings to the others by the heat flux, and we gave that sum's delta function a Gaussian's standard deviation of 1.5 meV, which is four spacings of the lower half of the modes. The modes have Bose–Einstein statistics, and the structure is frozen at every temperature. Anharmonicity, the long free paths of sound waves, any electrons' heat and a film's interfaces are left out.", "known_error": "It usually reads low, and it failed its check on films. For about 55 bulk oxide glasses at room temperature, it gave a median 0.8 of the measured value, and 0.65 to 1.1 for eight in ten. About a quarter of those were measured as diffusivities, which we multiplied by our own heat capacities. For 19 oxide and nitride films the median was 0.8 too, but that range was 0.5 to 1.6, and it predicted the changes between one laboratory's films no better than assuming none. In–Zn and In–Ga–Zn oxides read 0.45 to 0.75, and no oxide of Hf or Zr could be checked. Other temperatures are nearly unchecked, and the cold values can be much lower still, as Si₃N₄'s was at 100 K.", "at_300_k_w_per_m_k": 0.901, "along_x_y_and_z_at_300_k_w_per_m_k": [0.831, 0.991, 0.883], "by_temperature_w_per_m_k": {"100 K": 0.401, "150 K": 0.59, "200 K": 0.727, "250 K": 0.827, "300 K": 0.901, "400 K": 1.0, "500 K": 1.06, "600 K": 1.1}}, "dielectric_response": {"method": "Perturbation theory in r²SCAN+rVV10 by our DFT code, on a shifted 2×2×2 mesh, with the ions' part from the harmonic modes at Γ. One soft mode can dominate that part in a cell.", "known_error": "These weren't themselves checked against measurements. In 356 oxide cells both constants were a median 2% above those of a method in VASP, whose static constant erred by about 25% against measured oxides. That one was 1.6 to 1.8 times too high for five of nine films with much La or Zr, and only 0.4 to 0.6 of the four highest measured constants, those of Nb₂O₅, SrTa₂O₆, LaLuO₃ and a bismuth borate.", "electronic_dielectric_constant": 3.33, "static_dielectric_constant": 10.4, "mean_born_charges_e": {"Ca": 2.4, "N": -2.29, "O": -1.96, "Si": 3.08}}, "run_times": ["r²SCAN+rVV10 relaxation, perturbation theory with a field and Allen–Feldman sums in our DFT code (101 atoms): 458 s on 16 vCPUs (AMD EPYC)."]}